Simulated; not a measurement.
{"formula": "Te", "space_group": "P3_121", "property": "a dopant's or impurity's charge states, levels and formation energy", "of": {"defect": "I on Te's site"}, "series": ["Guests on Te's site in Te (P3_121)", "I on Te's site in different crystals"], "results": {"r²SCAN+rVV10": {"method": {"name": "r²SCAN+rVV10 supercell at one k-point, searched from several starting structures in PBEsol, corrected for its size, and set against HSE06's band edges, with the energies of the states that are stable or nearly so from a larger supercell of 117 atoms at four k-points", "program": "VASP 6.6.1 for the supercells and the alignment of the band edges, and our DFT code for the host's permittivities, gap in HSE06 and competing phases, with our own scripts for the search, the relaxations and the size correction", "known_error": "As it's run here, 16 levels of single donors were 0.12 eV from measured ones on average, or 39% of their mean depth. It gave no value for 4 more, which may be the harder ones. For impurities of all sorts it missed our pass mark in Ge, since it lacked over a fifth of the levels and it often mistook the change from one guest to another: 29 levels were 24% of the gap off on average, and mostly too high. The tests of the method as it's run here weren't blind: the calculation, and our rules for which values count, were refined after results on those cases had been seen, though nothing was fitted to them. With earlier builds and no larger supercell, a blind test missed our pass mark on 20 donors, whose depths were 0.15 eV from measured ones on average (75% of the mean depth). Formation energies were checked only for 8 interstitial 3d metals in Si, and were 0.43 eV (16%) from measured ones on average, and mostly too low.", "formation_energies": "They are VASP's, all lowered by 0.01 eV, which is our DFT code's difference from it on single points at a charge of +1, each with its own elements. That is because VASP's PAW files here are lighter."}, "values": {"host_band_gap_in_HSE06_eV": 0.61, "stable_charges": [1, 0], "transition_levels": [{"charges": "+1/0", "rests_on": "a hydrogen-like model with r²SCAN's band mass", "above_valence_band_eV": 0.61, "below_conduction_band_eV": 0.0, "kind": "shallow donor"}], "formation_energy_with_fermi_level_at_valence_band_top_eV": {"+1": 1.09, "0": 1.7, "-1": 2.6}, "formation_energy_with_fermi_level_in_mid_gap_eV": 1.4, "growth_for_these_energies": {"favours_the_defect": "most", "chemical_potentials_from_elements_at_0_K_eV": {"I": -1.06, "Te": 0.0}, "in_equilibrium_with": ["I₂ gas at 1000 K and 1 bar"]}}, "bader_charges": {"method": "Bader's partition of r²SCAN+rVV10's density in our DFT code, on VASP's structures and spins, in units of e. They are usually much smaller than formal charges.", "by_the_cell's_charge": {"+1": {"guest": -0.27, "atom_that_it_replaces": 0.02, "nearest_neighbours": [{"element": "Te", "count": 4, "mean_charge": 0.06, "in_the_perfect_crystal": -0.01}]}}}, "second_code": {"method": "Our DFT code repeated the stable states in r²SCAN+rVV10 as single points on VASP's structures and spins, with its own PAW files and its own energies of the elements. It then searched each for a lower electronic state, with the spin free and the atoms held. The structures, the band edges, any change in a larger supercell and any hydrogen-like estimate are taken from the first calculation, so those aren't checked.", "formation_energy_from_the_elements_in_mid_gap": {"VASP_eV": 0.35, "dft_eV": 0.34, "difference_as_percent": -2.3}, "search_by_charge": {"+1": "It found no state more than 0.05 eV lower."}}}, "HSE06": {"method": {"name": "HSE06 supercell at one k-point, with the atoms relaxed from where r²SCAN+rVV10 left them after a search in PBEsol, and corrected for its size, with r²SCAN+rVV10's changes of energy in a larger supercell of 117 atoms at four k-points", "program": "Our DFT code, after the semilocal runs in VASP 6.6.1, with our own scripts for the search, the relaxations and the size correction", "known_error": "As it's run here, 19 levels of single donors were 0.10 eV from measured ones on average, or 32% of their mean depth. It gave no value for 1 more, which may be the harder ones. For impurities of all sorts it missed our pass mark in Ge, since it lacked over a fifth of the levels and it often mistook the change from one guest to another: 30 levels were 24% of the gap off on average, and mostly too high. The tests of the method as it's run here weren't blind: the calculation, and our rules for which values count, were refined after results on those cases had been seen, though nothing was fitted to them. With an earlier build of VASP, no larger supercell and the atoms held, a blind test missed our pass mark on 20 donors, whose depths were 0.13 eV from measured ones on average (59% of the mean depth)."}, "values": {"host_band_gap_eV": 0.61, "stable_charges": [1, 0], "transition_levels": [{"charges": "+1/0", "rests_on": "a hydrogen-like model with r²SCAN's band mass", "above_valence_band_eV": 0.61, "below_conduction_band_eV": 0.0, "kind": "shallow donor"}]}}, "DD-RSH-CAM": {"method": {"name": "DD-RSH-CAM supercell at one k-point, with the atoms relaxed from where r²SCAN+rVV10 left them after a search in PBEsol, and corrected for its size, with r²SCAN+rVV10's changes of energy in a larger supercell of 117 atoms at four k-points", "program": "Our DFT code, after the semilocal runs in VASP 6.6.1, with our own scripts for the search, the relaxations and the size correction", "known_error": "As it's run here, 20 levels of single donors were 0.15 eV from measured ones on average, or 50% of their mean depth, and mostly too deep. For impurities of all sorts it missed our pass mark in Ge, since it lacked over a fifth of the levels and it often mistook the change from one guest to another: 30 levels were 23% of the gap off on average, and mostly too high. The tests of the method as it's run here weren't blind: the calculation, and our rules for which values count, were refined after results on those cases had been seen, though nothing was fitted to them. With an earlier build of VASP, no larger supercell and the atoms held, a blind test missed our pass mark on 17 donors, whose depths were 0.19 eV from measured ones on average (79% of the mean depth)."}, "values": {"host_band_gap_eV": 0.41, "stable_charges": [1, 0], "transition_levels": [{"charges": "+1/0", "rests_on": "a hydrogen-like model with r²SCAN's band mass", "above_valence_band_eV": 0.41, "below_conduction_band_eV": 0.0, "kind": "shallow donor"}]}}}, "agreement": "The functionals r²SCAN+rVV10, HSE06 and DD-RSH-CAM agree that this defect can turn positive (a donor level), and that it is stable at a charge of +1 and 0. A level counts here however deep it is, and needn't dope the crystal. The one level that can be compared is (+1/0): r²SCAN+rVV10, HSE06 and DD-RSH-CAM make it shallow by the same hydrogen-like model, and differ by under 1% of the gap. These results aren't independent: the hybrids start from r²SCAN+rVV10's structures and spins, or from each other's, and try no other charge, and r²SCAN+rVV10 takes HSE06's band edges.", "formation_energy_from_the_elements_in_mid_gap": {"about": "The guest comes from its element at 0 K, and any atom that it replaces returns to its own, so no compound limits their chemical potentials. The Fermi level is in the middle of HSE06's gap, and each method has its own lowest charge there. The elements have r²SCAN's structures and magnetic orders in each method, but for weak moments and moves worth under 0.05 eV, and any change that r²SCAN found in a larger supercell is added in each. Unless it's noted otherwise, the r²SCAN and rev-vdW-DF2 values are VASP's, shifted by our DFT code's difference from it on single points in r²SCAN. The HSE06 value comes from the same code and supercells as its levels, with no dispersion forces. The rev-vdW-DF2 value comes from single points in VASP on r²SCAN's structures and spins, at each charge within 0.5 eV of the lowest in r²SCAN. HSE06's and rev-vdW-DF2's formation energies haven't been checked against measurements.", "r²SCAN+rVV10": {"program": "VASP, shifted towards our DFT code", "charge": 1, "energy_eV": 0.34}, "HSE06": {"program": "our DFT code", "charge": 1, "energy_eV": 0.46, "by_charge_with_fermi_level_at_valence_band_top_eV": {"+1": 0.16}}, "rev-vdW-DF2": {"program": "VASP, shifted towards our DFT code", "charge": 1, "energy_eV": 0.24}, "agreement": {"on_the_sign": "they agree", "spread_eV": 0.22, "spread_as_percent_of_the_mean_size": 63}}, "explaining_quantities": {"about": "These are for the first supercell, and the charges that came out stable, except those whose energy is only an estimate. Each functional relaxes from the last one's structure, and stops once it's predicted to gain under 8 meV more (16 in r²SCAN, after its first step), so distances may be a few hundredths of an Å off its own minimum, or still the last one's. One k-point can split bonds that should be equal, by as much as 6% for a soft centre in a narrow gap, and so a splitting of that size doesn't show a real distortion. A guest's move off its site may be false too. Orbitals are Kohn–Sham ones at the supercell's one k-point, which misses the band edges, and count from that functional's own valence-band top with no correction for the cell's charge, so they aren't transition levels. The nearest atoms needn't all be bonded.", "host_band_edges_on_r²SCAN+rVV10's_structure_with_the_mean_potentials_aligned": {"r²SCAN+rVV10": {"valence_band_top_eV": 0.0, "conduction_band_bottom_eV": 0.29}, "HSE06": {"valence_band_top_eV": -0.22, "conduction_band_bottom_eV": 0.39}}, "host_static_permittivity_in_r²SCAN_principal_values": [36.9, 36.9, 52.2], "r²SCAN+rVV10": {"moments_and_shares": "within VASP's atomic spheres", "nearest_atoms_of_the_replaced_atom_Å": {"Te": [2.82, 2.87, 3.46, 3.48, 3.5, 3.5]}, "by_charge": {"+1": {"nearest_atoms_Å": {"Te": [3.07, 3.16, 3.65, 3.65, 3.77, 3.78]}, "guest_off_its_site_Å": 0.31, "largest_move_of_a_host_atom_Å": 0.47, "the_cell's_moment_μB": 0, "highest_filled_orbital": {"eV": -0.34, "percent_on_the_guest": 0}, "lowest_empty_orbital": {"eV": 0.53, "percent_on_the_guest": 7}}}}, "HSE06": {"moments_and_shares": "Hirshfeld's and Voronoi's, in our DFT code", "nearest_atoms_of_the_replaced_atom_Å": {"Te": [2.79, 2.83]}, "by_charge": {"+1": {"nearest_atoms_Å": {"Te": [3.03, 3.12, 3.68, 3.68]}, "guest_off_its_site_Å": 0.36, "largest_move_of_a_host_atom_Å": 0.51, "the_cell's_moment_μB": 0, "highest_filled_orbital": {"eV": -0.36, "percent_on_the_guest": 0}, "lowest_empty_orbital": {"eV": 0.95, "percent_on_the_guest": 8}}}}, "DD-RSH-CAM": {"moments_and_shares": "Hirshfeld's and Voronoi's, in our DFT code", "nearest_atoms_of_the_replaced_atom_Å": {"Te": [2.81, 2.86, 3.47, 3.49, 3.51, 3.51]}, "by_charge": {"+1": {"nearest_atoms_Å": {"Te": [3.04, 3.13, 3.66, 3.67, 3.85, 3.85]}, "guest_off_its_site_Å": 0.34, "largest_move_of_a_host_atom_Å": 0.48, "the_cell's_moment_μB": 0, "highest_filled_orbital": {"eV": -0.35, "percent_on_the_guest": 1}, "lowest_empty_orbital": {"eV": 0.71, "percent_on_the_guest": 6}}}}}, "structure": {"host": {"relaxed_in": "r²SCAN+rVV10", "relaxed_by": "our DFT code", "cell": {"a": 4.472, "c": 5.946}, "sites": [["Te", "3a", 0.2642, 0, "1/3"]], "starting_structure": "a measured one from the Crystallography Open Database"}, "defect_in_r²SCAN+rVV10": {"supercell_vectors_Å": [[-13.417, 0.0, 0.0], [-6.708, -11.619, 0.0], [-6.708, 3.873, 11.891]], "the_16_nearest_atoms_from_the_guest_by_charge_Å": {"+1": [["Te", -1.76, 1.22, 2.2], ["Te", -1.8, -1.27, -2.26], ["Te", 0.8, 2.91, -2.04], ["Te", 0.82, -2.94, 2.0], ["Te", 3.04, -1.06, -1.97], ["Te", 3.07, 1.03, 1.94], ["Te", -4.21, 0.01, 0.0], ["Te", -1.92, 3.86, -0.04], ["Te", -1.94, -3.87, 0.0], ["Te", -1.56, -1.01, 3.96], ["Te", -1.51, 0.95, -4.01], ["Te", 2.56, -3.93, 0.01], ["Te", 2.58, 3.93, -0.02], ["Te", 4.84, 0.01, 0.0], ["Te", 0.76, 2.85, 3.94], ["Te", 0.79, -2.87, -3.97]]}}}, "notes": {"on all the methods": ["Charges from +1 to −1 were calculated, in a supercell of 54 atoms whose images lie 13.4 Å apart. There, at one mean-value k-point, away from Γ, VASP relaxed 43 defect structures with PBEsol, and then, with r²SCAN+rVV10, the best at each charge that the defect held. A relaxation stops, often at its first step in the second functional, once it is predicted to gain under 4 meV more in the first or 8 meV in the second (16 after its first step), and that gain is counted. One that runs out of steps may have up to 50 meV left. The size correction (after Kumagai and Oba) uses a static permittivity of 37 to 52 by axis. Across a direct gap of only 0.37 eV that permittivity may be too large, and so the correction too small. It may also be unconverged. Of the structures in PBEsol, 28 began from random distortions, at charges of +1, 0 and −1, and three of these came to no usable end. Where PBEsol left other forms near the best there, the lowest few were relaxed in r²SCAN+rVV10 too. Last, two in PBEsol began from the best structure of a nearby charge. That stage found no clearly lower state that is counted.", "Only the nearest neighbours are listed, so longer bonds may be left out.", "Every value leaves out spin–orbit coupling, which in r²SCAN+rVV10 narrows the host's gap by 0.18 eV (56%).", "The host was relaxed with its symmetry kept. On a coarser k-mesh that both codes took, VASP's gap with the supercell's PAW files differs from our DFT code's in HSE06 by −0.056 eV (−9.1%), and in DD-RSH-CAM by −0.037 eV (−9.0%). The conduction-band bottom is set by our DFT code's gap, so depths below it from VASP's cells would change by as much against VASP's own.", "DD-RSH-CAM's share of exact exchange comes from the electronic permittivity in r²SCAN, and wasn't made self-consistent. Fitted to the screening in the random-phase approximation on r²SCAN's bands, its inverse range is 1.17 Å⁻¹.", "Spin–orbit coupling closes the host's gap in r²SCAN, or nearly does, and may invert its bands, so that gap's change may understate how far the edges move.", "The search can still miss a lower structure. In 91 settled defects of a random sample, twelve further random starting structures at each charge that they held lowered the least energy at some Fermi level by over 0.1 eV in 11, in r²SCAN's first supercell. The median of those falls was 0.4 eV (17% of the gap), and the largest 1.9 eV. Counting unstable charges too, 27 of 424 states fell by over 0.1 eV. This record's values include no such further random structures.", "To scale any error here, 0.1 eV is 16% of this crystal's gap in HSE06. The tests and other runs of ours that the methods' notes cite mostly used earlier builds of the programs."], "on r²SCAN+rVV10": ["Aligned by the mean electrostatic potential, HSE06's valence-band top lies 0.22 eV below r²SCAN+rVV10's, and its conduction-band bottom 0.10 eV above r²SCAN+rVV10's, whose gap is 0.29 eV with the supercell's settings. Unless it is said below, a deep level stays put while those edges move, so its depth changes by that edge's shift.", "With r²SCAN+rVV10, VASP also relaxed the states that are stable or nearly so in a larger supercell, of 117 atoms whose images lie 17.2 Å apart, and corrected them likewise. That changed their energies by −0.05 eV at +1, −0.01 eV at 0 and +0.08 eV at −1. In that cell they and the perfect crystal were last relaxed with four k-points in place of one, which by itself changed their energies by up to 0.01 eV, except that a state with a trapped or a widely spread carrier kept one, and takes that change from a state without it. The results include those changes, while the structures are the first cell's. Any other charge takes the change of the nearest one that was repeated. Counting from the valence-band top, the first cell alone gave (+1/0) shallow, under 0.01 eV from the conduction-band bottom by a hydrogen-like model.", "The level (+1/0) is shallow: no deeper state of its electron was found by a search that began in PBEsol, and a hydrogen-like model with a calculated band mass of 0.11 free-electron masses binds it by under 0.01 eV. No negative state was found to be stable in the gap (though the crossing (+1/−1) lies only 0.14 eV inside the conduction band).", "At a charge of +1, it has 4 Te at 3.07 to 3.65 Å, where Te had 4 Te at 2.85 to 3.50 Å, and lies 0.3 Å off the site.", "At a charge of −1 it or the atoms near it can rearrange, but the best such structure that was found misses being stable by 0.28 eV where it comes nearest: it has 5 Te at 2.95 to 3.59 Å, where Te had 5 Te at 2.85 to 3.50 Å, and lies 0.4 Å off the site.", "I₂ is taken as no richer than at 1000 K and 1 bar, and all else is at 0 K.", "The chemical potentials rest on energies at 0 K in r²SCAN+rVV10, by our DFT code, of the elements, the host and any competing phases, each relaxed within its symmetry and searched for lower magnetic states in small cells. Those phases were picked from lists of known and predicted crystals by earlier calculations and learned potentials' estimates, so one may have been missed. Unmeasured cells that seem to be only the host with a little of the guest weren't counted."], "on HSE06": ["Our DFT code then relaxed the perfect cell and three of the defect's structures in HSE06, on the same lattice but without dispersion forces. The perfect cell's atoms moved by up to 0.03 Å, which gained 0.22 eV, and the defect's structures were given the same moves beforehand. The valence-band top and the gap of 0.61 eV are HSE06's by our DFT code for the crystal's own cell, whose atoms were relaxed likewise, but on a k-mesh and with its symmetry kept. That hardly changed the gap.", "At each structure's end our DFT code searched for a lower electronic state, with the net spin free. The atoms were held in that search, so it can miss a state that is lower only once they have moved. For the states that count it found none more than 0.03 eV lower.", "With r²SCAN+rVV10, VASP also relaxed the states that are stable or nearly so in a larger supercell, of 117 atoms whose images lie 17.2 Å apart, and corrected them likewise. That changed their energies by −0.05 eV at +1, −0.01 eV at 0 and +0.08 eV at −1. In that cell they and the perfect crystal were last relaxed with four k-points in place of one, which by itself changed their energies by up to 0.01 eV, except that a state with a trapped or a widely spread carrier kept one, and takes that change from a state without it. HSE06 wasn't run in that cell, and its energies at those charges are given the same changes. Any other charge takes the change of the nearest one that was repeated.", "As the Fermi level rises through the gap, the defect's charge goes from +1 to 0. (+1/0) is shallow: no deeper state of its electron was found, and a hydrogen-like model with a calculated band mass of 0.11 free-electron masses binds it by under 0.01 eV. No negative state was found to be stable in the gap (though the crossing (+1/−1) lies only 0.09 eV inside the conduction band).", "Counting from the valence-band top, the study from r²SCAN+rVV10's energies, in the same gap, has (+1/0) shallow, under 0.01 eV from the conduction-band bottom by a hydrogen-like model.", "At a charge of +1, it has 4 Te at 3.03 to 3.68 Å, where Te had 4 Te at 2.81 to 3.53 Å, and lies 0.4 Å off the site.", "At a charge of −1 it can rearrange, but the best such structure that was found misses being stable by 0.18 eV where it comes nearest: it has 1 Te at 2.84 Å, where Te had 2 Te at 2.81 Å (of which 1 Te is now 3.58 Å away), and lies 0.5 Å off the site.", "The defect's own relaxation in HSE06 gained 0.03 eV at +1, 0.05 eV at 0 and 0.12 eV at −1.", "A shallow level's depth isn't the hybrid's own, since the model takes the mass and permittivity that the study in r²SCAN used."], "on DD-RSH-CAM": ["Our DFT code then relaxed the perfect cell and three of the defect's structures in DD-RSH-CAM, on the same lattice but without dispersion forces. The perfect cell's atoms moved by up to 0.01 Å, which gained 0.02 eV, and the defect's structures were given the same moves beforehand. The valence-band top and the gap of 0.41 eV are DD-RSH-CAM's by our DFT code for the crystal's own cell, whose atoms were relaxed likewise, but on a k-mesh and with its symmetry kept. That hardly changed the gap. DD-RSH-CAM's share of exact exchange falls from 100% at short range to 3% at long range, which is the inverse of the crystal's electronic permittivity, and is half way between at 0.4 Å.", "At each structure's end our DFT code searched for a lower electronic state, with the net spin free. The atoms were held in that search, so it can miss a state that is lower only once they have moved. For the states that count it found none more than 0.03 eV lower.", "With r²SCAN+rVV10, VASP also relaxed the states that are stable or nearly so in a larger supercell, of 117 atoms whose images lie 17.2 Å apart, and corrected them likewise. That changed their energies by −0.05 eV at +1, −0.01 eV at 0 and +0.08 eV at −1. In that cell they and the perfect crystal were last relaxed with four k-points in place of one, which by itself changed their energies by up to 0.01 eV, except that a state with a trapped or a widely spread carrier kept one, and takes that change from a state without it. DD-RSH-CAM wasn't run in that cell, and its energies at those charges are given the same changes. Any other charge takes the change of the nearest one that was repeated.", "As the Fermi level rises through the gap, the defect's charge goes from +1 to 0. (+1/0) is shallow: no deeper state of its electron was found, and a hydrogen-like model with a calculated band mass of 0.11 free-electron masses binds it by under 0.01 eV. No negative state was found to be stable in the gap (though the crossing (+1/−1) lies only 0.13 eV inside the conduction band).", "Counting from the valence-band top, the study from r²SCAN+rVV10's energies, in HSE06's gap of 0.6 eV, has (+1/0) shallow, under 0.01 eV from the conduction-band bottom by a hydrogen-like model.", "At a charge of +1, it has 4 Te at 3.04 to 3.67 Å, where Te had 4 Te at 2.84 to 3.51 Å, and lies 0.3 Å off the site.", "At a charge of −1 it can rearrange, but the best such structure that was found misses being stable by 0.25 eV where it comes nearest: it has 2 Te at 2.90 to 3.52 Å, where Te had 3 Te at 2.84 to 3.51 Å (of which 1 Te is now 3.56 Å away), and lies 0.4 Å off the site.", "The defect's own relaxation in DD-RSH-CAM gained 0.01 eV at +1, 0.02 eV at 0 and 0.04 eV at −1.", "A shallow level's depth isn't the hybrid's own, since the model takes the mass and permittivity that the study in r²SCAN used."]}, "run_times": ["HSE06 single point, with a search for lower states, in our DFT code (54 atoms): 252 s on 8 vCPUs (AMD EPYC).", "HSE06 relaxation, with a search for lower states, in our DFT code, 4 runs (54 atoms): 160 to 2,367 s each on 8 vCPUs (AMD EPYC, Intel Xeon).", "HSE06 band edges of the host in our DFT code (3 atoms): 9 s on 16 vCPUs (AMD EPYC).", "HSE06 relaxation of the host's own cell in our DFT code (3 atoms): 12 s on 8 vCPUs (AMD EPYC).", "HSE06 band edges of the host in our DFT code (3 atoms): 63 s on 8 vCPUs (Intel Xeon).", "DD-RSH-CAM single point, with a search for lower states, in our DFT code (54 atoms): 243 s on 8 vCPUs (AMD EPYC).", "DD-RSH-CAM relaxation, with a search for lower states, in our DFT code, 4 runs (54 atoms): 185 to 1,264 s each on 8 vCPUs (AMD EPYC, Intel Xeon).", "DD-RSH-CAM band edges of the host in our DFT code (3 atoms): 8 s on 16 vCPUs (AMD EPYC).", "DD-RSH-CAM relaxation of the host's own cell in our DFT code (3 atoms): 31 s on 8 vCPUs (Intel Xeon).", "DD-RSH-CAM band edges of the host in our DFT code (3 atoms): 37 s on 8 vCPUs (AMD EPYC).", "HSE06 single point of a reference in our DFT code, 2 runs (3 to 4 atoms): 17 to 22 s each on 8 vCPUs (AMD EPYC).", "r²SCAN+rVV10 single point, with a search for lower states, in our DFT code, 2 runs (54 atoms): 118 to 194 s each on 8 vCPUs (Intel Xeon).", "r²SCAN+rVV10 single point of a reference in our DFT code, 2 runs (3 to 4 atoms): 7 to 12 s each on 8 vCPUs (AMD EPYC, Intel Xeon)."]}